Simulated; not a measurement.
{"formula": "CaSnO3", "space_group": "R-3", "property": "point defect", "of": {"defect": "interstitial Sn"}, "method": {"name": "HSE06 supercell at one k-point, with the atoms held where r²SCAN left them after a search in PBEsol, and corrected for its size", "program": "VASP 6.6.1, with our DFT code for the band gap and the permittivities, and pydefect 0.10.1 for the correction", "known_error": "This sort of defect wasn't checked systematically, but donors' levels deeper than 0.1 eV were 0.3 eV from measured ones on average, and anion vacancies' 0.5 eV."}, "notes": ["Only its likeliest places were calculated, so a lower one may have been missed. Only the nearest neighbours are listed, so longer bonds may be left out.", "The remaining notes are on the crystal's structure and ground state.", "A real form can lie above another if it is made at high pressure or temperature. DFT can also misrank two forms, as r²SCAN puts rutile above anatase, and hcp Co above bcc.", "The gap in r²SCAN is typically 20 to 30% too narrow, by our tests."], "caution": "Some of these results are doubtful; see the notes after them.", "structure": {"cell": {"a": 5.502, "c": 15.3}, "sites": [["Ca", "6c", 0, 0, 0.1376], ["Sn", "6c", 0, 0, 0.3456], ["O", "18f", 0.0195, 0.3885, 0.924]], "relaxed_in": "r²SCAN", "starting_structure": "a measured one from the Crystallography Open Database"}, "values": {"host_band_gap_eV": 4.79, "stable_charges": [4, 2, 0], "further_charges_may_be_stable": true, "transition_levels": [{"charges": "+4/+2", "above_valence_band_eV": 2.92, "below_conduction_band_eV": 1.88}, {"charges": "+2/0", "above_valence_band_eV": 3.8, "below_conduction_band_eV": 0.99}]}, "ground_state": {"method": "r²SCAN", "program": "our DFT code", "energy_above_hull_meV_per_atom": 13, "magnetic_order": "none"}, "notes_on_the_results": {"notes": ["Charges from +4 to 0 were calculated, in a supercell of 60 atoms whose images lie 9.8 Å apart. There, at one mean-value k-point, away from Γ, VASP relaxed 19 defect structures with PBEsol, and then, with r²SCAN, the best at each charge that the defect held. A relaxation stops, often at its first step in the second functional, once it is predicted to gain under 4 meV more in the first or 8 meV in the second, and that gain is counted. One that runs out of steps may have up to 50 meV left. The size correction (after Kumagai and Oba) uses a static permittivity of 10.1.", "VASP then ran HSE06 on five of the defect's structures and on the perfect cell, with the atoms held. Those are the states that were stable in r²SCAN or might become so, and the hybrid hasn't tested any other charge. The valence-band top is the perfect cell's highest level, moved by r²SCAN's step from its k-point to the true top, and the gap of 4.8 eV is HSE06's by our DFT code. These values leave out spin–orbit coupling, which hardly changes the ground state's gap.", "As the Fermi level rises through the gap, the defect's charge goes from +4 to +2, then 0. (+4/+2) lies 2.92 eV above the valence-band top and 1.88 eV below the conduction-band bottom. It takes more than one electron at once (negative U), and there the charge +3 lies 0.34 eV higher. (+2/0) lies 3.80 eV above the valence-band top and 0.99 eV below the conduction-band bottom. It takes more than one electron at once (negative U), and there the charge +1 lies 0.43 eV higher. No negative state was found to be stable in the gap.", "Counting from the valence-band top, the study from r²SCAN's energies, in the same gap, has (+4/+2) at 2.86 eV; (+2/0) at 3.81 eV.", "At a charge of +2, it has 6 O at 2.34 to 2.39 Å and 2 Sn at 2.77 Å. At a charge of 0, it has 5 O at 2.26 to 2.73 Å and 1 Sn at 2.57 Å, and one Sn atom has moved 0.7 Å away from it. At a charge of +4, it has 6 O at 2.08 Å.", "No run was made at a negative charge, since the search stops where PBEsol shows no level of the defect's own for more electrons, so such a state isn't ruled out.", "HSE06 often makes so wide a gap too narrow, by a few tenths of an eV or, in the widest, by over 2 eV, so levels may lie further from one edge or both than is given, and one just inside the true gap may be missed.", "The remaining notes are on the crystal's structure and ground state.", "The crystal lies 13 meV per atom above another structure of this formula, a measured one (COD 9015404) in space group Pnma."]}, "run_times": {"this_property": ["Our DFT code, HSE06 single point with band energies (10 atoms, 50 k-points, bands at 2 k-points): 24 s on 16 vCPUs (AMD EPYC).", "Our DFT code, r²SCAN single point with band energies (10 atoms, 196 k-points, bands at 4 k-points): 8 s on 4 vCPUs (AMD EPYC).", "Our DFT code, r²SCAN DFPT Γ-point phonons, permittivity and Born charges with their ground state (10 atoms, 4×4×4 k-mesh, further k-points of its own for the field's response): 13 s on 16 vCPUs (AMD EPYC).", "pydefect, finite-size charge corrections, 23 runs: 1 to 3 s each on 4 vCPUs (AMD EPYC), summing to 47 s.", "Its runs, timed or not, include those on the perfect crystal, and the semilocal search for the defect's structures."]}}